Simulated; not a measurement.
{"formula": "La4CrOS6", "space_group": "Cm", "property": "band gap and magnetic moments under pressure", "method": {"name": "r²SCAN, from cells of slightly less and more volume with the shape and atoms relaxed, at 0 K", "program": "dft", "known_error": "In our tests of r²SCAN on nine mostly stiff crystals without moments, the gap's dE/d ln V was on average 1.0 eV from the measured one and its dE/dP 7 meV per GPa, though a soft crystal's error per GPa can be many times that, and those tests say nothing of a magnet's slopes."}, "notes": ["The remaining notes are on the crystal's structure and ground state.", "r²SCAN can choose the wrong magnetic order, or give one to a crystal that really has none.", "r²SCAN puts the magnetic metals Cr, Fe and Co too low in energy beside many of their compounds, so this crystal's energy above the hull may be too high."], "caution": "Some of these results are doubtful; see the notes after them.", "structure": {"cell": {"a": 16.505, "b": 9.488, "c": 6.832, "beta": 92.08}, "sites": [["La", "2a", 0, 0, 0], ["La", "2a", 0.1329, 0, 0.4745], ["La", "2a", 0.472, 0, 0.9757], ["La", "2a", 0.6052, 0, 0.5129], ["La", "4b", 0.2062, 0.2025, 0.0105], ["La", "4b", 0.4031, 0.2068, 0.5052], ["Cr", "2a", 0.7992, 0, 0.6716], ["Cr", "2a", 0.8016, 0, 0.1741], ["O", "2a", 0.1379, 0, 0.1301], ["O", "2a", 0.4704, 0, 0.6307], ["S", "2a", 0.2708, 0, 0.7295], ["S", "2a", 0.3356, 0, 0.2245], ["S", "2a", 0.6804, 0, 0.9321], ["S", "2a", 0.9247, 0, 0.3815], ["S", "4b", 0.0382, 0.2934, 0.2317], ["S", "4b", 0.0675, 0.2056, 0.729], ["S", "4b", 0.2436, 0.3217, 0.4196], ["S", "4b", 0.3615, 0.3225, 0.8951]], "relaxed_in": "r²SCAN", "starting_structure": "a guess, made by putting other elements into a known structure and scaling its cell"}, "values": {"gap_slope_with_pressure_meV_per_GPa": -13.5, "gap_slope_with_log_volume_eV": 1.02, "least_direct_gap_slope_with_log_volume_eV": 0.41, "log_moment_slope_with_log_volume": 0.18, "hydrostatic_bulk_modulus_GPa": 75.0}, "ground_state": {"method": "r²SCAN", "program": "dft", "energy_above_hull_meV_per_atom": 31, "band_gap_eV": 0.43, "magnetic_order": "ferrimagnetic"}, "notes_on_the_results": {"notes": ["With 2% less and more volume (steps of 0.02 in ln V), and the shape and atoms relaxed, in the same magnetic order, the pressure changes by +1.57 and −1.43 GPa, which is a bulk modulus of 75.0 GPa. Each 1% of volume changes a by 0.33%, b by 0.33% and c by 0.34%, and the angles too.", "The r²SCAN gap changes by −21 meV when squeezed and by +20 meV when stretched, so dE/d ln V is 1.02 eV and dE/dP is −13.5 meV per GPa.", "The least direct gap changes by −9 meV when squeezed and by +8 meV when stretched, so its dE/d ln V is 0.41 eV and its dE/dP is −5.5 meV per GPa.", "The integral of the spin density's size, which is 0.35 μB per atom, changes by −0.36% when squeezed and by +0.35% when stretched, so d ln m/d ln V is 0.18.", "Its elastic constants didn't settle whether the structure is mechanically stable, and these results are for it with its symmetry kept.", "A slope of under 1 eV in the volume is within the method's error, so even its sign is unsure.", "The remaining notes are on the crystal's structure and ground state.", "The crystal's relaxation began in space group P6_3mc with 24 atoms in the primitive cell, and didn't keep that symmetry.", "Its opposed Cr moments are equal, as in an antiferromagnet, and it counts as ferrimagnetic only because no symmetry relates their sites.", "Against the structure on which the magnetic orders were first compared, the lowest one's relaxation strains the crystal by up to 2.1% and shifts atoms by up to 0.18 Å.", "Without a U, the gap in r²SCAN of a compound with moments on an open d shell can be several times too narrow."]}, "run_times": {"this_property": ["r²SCAN relaxation in a fixed cell, 7 runs (48 atoms, 45 k-points, spin-polarised): from 6.0 min (3 steps) to 10 min (6 steps) on 16 vCPUs (Intel Xeon), summing to 61 min.", "r²SCAN single point, 3 runs (24 atoms, 80 k-points, spin-polarised): 30 to 76 s each on 16 vCPUs, summing to 3.0 min.", "r²SCAN single point with band energies, 3 runs (24 atoms, 80 k-points, bands at 42 k-points, spin-polarised): 77 s to 1.8 min each on 16 vCPUs (Intel Xeon), summing to 4.8 min.", "Together these used 18 vCPU-hours."]}}